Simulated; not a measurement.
{"formula": "Y3IrCu2Al3", "space_group": "P-62m", "property": "surface energy and work function", "of": {"face": "(0 0 0 1)", "terminations": ["Y3Ir, with Cu2Al3 at 2.06 Å beneath it as cut", "Cu2Al3, with Y3Ir at 2.06 Å beneath it as cut"]}, "method": {"name": "r²SCAN on a slab", "program": "dft", "known_error": "In our r²SCAN tests, work functions were 0.2 eV too low on average and up to 0.7 (37 faces of 16 crystals), and five elements' mean surface energies within 21% of measurement; compounds' are untested."}, "notes": ["The surface stress is rough: in our test on one face of a metal, it went from 0.8 to 1.9 N/m with the mesh and the thickness.", "The cut breaks 21.4 Y–Al (3.21 to 3.26 Å), 14.3 Y–Cu (2.94 Å) and 7.1 Ir–Al (2.62 Å) bonds per nm², for the two new faces together.", "The slab's two sides differ, so its energy and stress are their means, and any pair of numbers is in the order of the terminations.", "The slab is bare and stoichiometric. A learned potential (PET-OMat) chose its cut and starting positions, from which r²SCAN relaxed it, with its middle held. A reconstruction may have been missed, and no other thickness was tried.", "The values leave out spin–orbit coupling."], "values": {"mean_surface_energy_J_per_m2": 1.65, "work_function_eV": [3.42, 4.16], "mean_tensile_surface_stress_averaged_over_directions_N_per_m": 0.1, "outer_atoms_move_out_from_slab_middle_A": [{"Y": -0.14, "Ir": -0.22}, {"Cu": -0.11, "Al": -0.17}]}, "structure": {"cell": {"a": 6.968, "c": 4.129}, "sites": [["Y", "3f", 0.4176, 0, 0], ["Ir", "1a", 0, 0, 0], ["Cu", "2d", "1/3", "2/3", 0.5], ["Al", "3g", 0.7695, 0, 0.5]], "relaxed_in": "r²SCAN", "starting_structure": "a calculated one from the Open Quantum Materials Database", "slab": {"atoms": 27, "thickness_A": 12.4, "surface_cell": {"a": 6.97, "b": 6.97, "gamma": 120.0}}}, "ground_state": {"method": "r²SCAN", "program": "dft", "energy_above_hull_meV_per_atom": 38, "magnetic_order": "none"}, "run_times": {"this_property": ["The learned potential PET-OMat, first guess at the structure, which DFT may not use (9 atoms): 7 s on 4 vCPUs (AMD EPYC).", "The learned potential PET-OMat, screening and relaxations of candidate slabs, 3 runs (at most 112 atoms): from 19 s (1 face) to 3.9 min (11 faces) on 16 vCPUs, summing to 4.7 min.", "r²SCAN relaxation in a fixed cell, 3 runs (27 atoms, cell with vacuum): from 32 s (36 k-points, 5 steps) to 65 s (54 k-points, 4 steps) on 16 vCPUs (Intel Xeon), summing to 2.4 min.", "r²SCAN single point, 3 runs (27 atoms, cell with vacuum): from 23 s (70 k-points) to 75 s (112 k-points) on 16 vCPUs, summing to 2.2 min.", "r²SCAN single point, 3 runs (9 atoms): from 51 s (1,024 k-points) to 2.9 min (1,330 k-points) on 4 vCPUs (Intel Xeon), summing to 6.4 min.", "Together these used 2.9 vCPU-hours.", "These runs were for 3 cuts of its faces together."]}}